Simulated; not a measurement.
{"formula": "C13H7Cl3O2", "space_group": "P-1", "property": "relaxed structure and formation energy", "method": {"name": "r²SCAN+rVV10", "program": "dft", "known_error": "On molecular and organic crystals with hydrogen in our tests, none with a Hubbard U, it put 14 formation energies 0.1 eV per atom below their measured enthalpies, and made volumes 5% too small, on average. Its competing phases and elements may have used any of our builds. Put on one zero, their energies agreed within 0.13 meV per atom in nine of ten, but about one magnetic run in fifty ended in another state."}, "notes": ["The hull is built from a list of measured and predicted phases of these elements, in the same method. Most of those were relaxed by a learned potential and then loosely by DFT, which in a few left the potential's cell as it was.", "The formation energy leaves out zero-point energy, which matters with so much hydrogen.", "The cohesive energy is relative to free atoms, and not to free molecules.", "An organic compound can lie far above the hull and still keep, since its bonds change only over high barriers.", "The groups are judged by their atoms' distances, and leave out bonds to metals.", "A label such as C1 counts that element's sites, in the structure's order.", "The formation energy is relative to graphite, H₂ molecules, O₂ molecules and Cl₂ molecules.", "Our list of phases has no other structure of this formula, so none was compared.", "In a crystal of molecules, the gap in r²SCAN+rVV10 was typically 35 to 45% narrower than by G₀W₀ in our tests."], "values": {"formation_energy_eV_per_atom": -0.168, "energy_above_hull_meV_per_atom": 270, "cohesive_energy_eV_per_atom": 5.22, "band_gap_eV": 3.43, "gap_is_direct": false, "least_direct_gap_eV": 3.5, "density_g_per_cm3": 1.66, "volume_Å3_per_atom": 12.04, "magnetic_order": "none", "covalent_groups_of_non_metals_per_formula_unit": {"C13H7Cl3O2": 1}, "dimensions_of_bonding": 0, "is_polar": false, "nearest_neighbours_Å": {"C–H": 1.08, "C–O": 1.21, "C–C": 1.38, "C–Cl": 1.73}, "neighbours": {"C1, C2, C5, C7, C9, C12 and C13": "1 H at 1.08 Å and 2 C at 1.38 to 1.40 Å (C–C–C 119 to 121°)", "C3": "2 O at 1.21 and 1.38 Å and 1 C at 1.47 Å", "C4": "3 C (2 at 1.40 and 1 at 1.47 Å)", "C6, C10 and C11": "2 C at 1.39 Å (121 to 122° apart) and 1 Cl at 1.73 Å", "C8": "1 O at 1.37 Å and 2 C at 1.39 Å", "H1, H2, H3, H4, H5, H6 and H7": "1 C at 1.08 Å", "O1": "1 C at 1.21 Å", "O2": "2 C at 1.37 and 1.38 Å (118° apart)", "Cl1, Cl2 and Cl3": "1 C at 1.73 Å"}, "lowest_mixture_of_other_formulas": [{"formula": "C", "share_of_atoms": 0.52}, {"formula": "(H3O)Cl", "space_group": "R3m", "share_of_atoms": 0.4, "formation_energy_eV_per_atom": -0.969, "structure_is_from": "the Materials Project"}, {"formula": "HCl", "space_group": "Cmc2_1", "share_of_atoms": 0.08, "formation_energy_eV_per_atom": -0.632, "structure_is_from": "the Materials Project"}], "energy_above_that_mixture_meV_per_atom": 270}, "structure": {"cell": {"a": 7.074, "b": 7.857, "c": 11.583, "alpha": 95, "beta": 100.4, "gamma": 106.04}, "sites": [["C", "2i", 0.0211, 0.3648, 0.1085], ["C", "2i", 0.0776, 0.2555, 0.0297], ["C", "2i", 0.1032, 0.6171, 0.2705], ["C", "2i", 0.1672, 0.4965, 0.1922], ["C", "2i", 0.2264, 0.0411, 0.5969], ["C", "2i", 0.2244, 0.8782, 0.5385], ["C", "2i", 0.2542, 0.1897, 0.5381], ["C", "2i", 0.2495, 0.8631, 0.422], ["C", "2i", 0.2841, 0.1789, 0.4228], ["C", "2i", 0.2825, 0.0156, 0.3661], ["C", "2i", 0.2815, 0.2799, 0.0351], ["C", "2i", 0.3712, 0.5187, 0.1957], ["C", "2i", 0.4295, 0.4107, 0.117], ["H", "2i", 0.0336, 0.8474, 0.0353], ["H", "2i", 0.1369, 0.6519, 0.8944], ["H", "2i", 0.2022, 0.05, 0.6866], ["H", "2i", 0.2493, 0.3152, 0.5824], ["H", "2i", 0.3084, 0.2947, 0.3769], ["H", "2i", 0.4124, 0.5711, 0.8802], ["H", "2i", 0.4846, 0.6227, 0.2589], ["O", "2i", 0.0609, 0.3602, 0.7436], ["O", "2i", 0.2577, 0.7053, 0.3652], ["Cl", "2i", 0.1883, 0.6912, 0.6095], ["Cl", "2i", 0.327, 0.9979, 0.2244], ["Cl", "2i", 0.3527, 0.1393, 0.9395]], "relaxed_in": "r²SCAN+rVV10", "before_relaxation": {"source": "a measured one from the Crystallography Open Database", "space_group": "P-1", "cell": {"a": 7.158, "b": 8.118, "c": 11.534, "alpha": 95.35, "beta": 99.85, "gamma": 105.85}, "sites": [["C", "2i", 0.0296, 0.3688, 0.1119], ["C", "2i", 0.083, 0.2606, 0.034], ["C", "2i", 0.1124, 0.6178, 0.2724], ["C", "2i", 0.1749, 0.498, 0.1946], ["C", "2i", 0.2242, 0.0298, 0.5965], ["C", "2i", 0.226, 0.8744, 0.5378], ["C", "2i", 0.2488, 0.1744, 0.5399], ["C", "2i", 0.2533, 0.8622, 0.42], ["C", "2i", 0.2782, 0.1655, 0.4231], ["C", "2i", 0.2821, 0.0096, 0.3663], ["C", "2i", 0.2838, 0.2806, 0.0378], ["C", "2i", 0.3746, 0.5145, 0.1964], ["C", "2i", 0.4286, 0.4068, 0.1183], ["H", "2i", 0.0156, 0.8269, 0.0219], ["H", "2i", 0.1069, 0.6439, 0.89], ["H", "2i", 0.2059, 0.0373, 0.6763], ["H", "2i", 0.2457, 0.2806, 0.5806], ["H", "2i", 0.2951, 0.2647, 0.3837], ["H", "2i", 0.4352, 0.5809, 0.8803], ["H", "2i", 0.4742, 0.6011, 0.2523], ["O", "2i", 0.05, 0.3628, 0.7388], ["O", "2i", 0.2686, 0.7109, 0.3624], ["Cl", "2i", 0.1926, 0.6909, 0.6065], ["Cl", "2i", 0.3253, 0.9956, 0.2225], ["Cl", "2i", 0.3511, 0.1404, 0.9412]]}}, "measured": ["Measured at 103 K: a = 7.158 Å, b = 8.118 Å, c = 11.534 Å, α = 95.35°, β = 99.85° and γ = 105.85° (Abdoh et al., Acta Crystallographica E, 2012; COD 2236888). The relaxed volume is 4.2% smaller. In the measured cell, the relaxed fractional coordinates put every atom but H within 0.13 Å of its measured place, and every H within 0.28 Å. A measured place of H is often rough, above all where it was found with X-rays, which hardly see H and put it too near the atom that it is bonded to."], "notes_on_the_results": {"notes": ["DFT reaches this structure both by itself and after a learned potential has taken the relaxation's first steps. No distortion of lower symmetry was looked for, except any that an order of spins or orbitals brings, so the crystal may be unstable against one.", "The strongest bonds, judged by their lengths, form separate C₁₃H₇O₂Cl₃ groups, and the shortest contact between those is H–H at 2.24 Å. Between atoms other than H it is O–Cl at 3.15 Å.", "No moments survive from a start with parallel spins.", "The band gap is indirect, from the zone-boundary point k = (0.5, −0.5, 0) to the zone-boundary point k = (0, 0.5, 0). The least direct gap lies at the zone-boundary point k = (0.5, −0.5, 0). Here k is in the reciprocal axes of the conventional cell."]}, "run_times": {"relaxation_and_ground_state": ["The learned potential PET-MAD, first guess at the structure, which DFT may not use (50 atoms): 33 s on 4 vCPUs (Intel Xeon).", "r²SCAN+rVV10 single point, 2 runs (50 atoms, 18 k-points, spin-polarised): 13 to 14 s each on 16 vCPUs (AMD EPYC).", "r²SCAN+rVV10 relaxation, 4 runs (50 atoms): from 10 s (18 k-points, 2 steps) to 37 s (18 k-points, 15 steps) on 16 vCPUs (AMD EPYC), summing to 86 s.", "r²SCAN+rVV10 single point with band energies, 2 runs (50 atoms, 18 k-points): 24 s (bands at 77 k-points) and 57 s (bands at 52 k-points) on 16 vCPUs.", "Together these used 54 vCPU-minutes."]}}